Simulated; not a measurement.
{"formula": "Tl3AsSe3", "space_group": "R3m", "property": "an insulator's gap by self-consistent GW, with excitons in the screening", "method": {"name": "QSGW with the vertex, starting from the crystal as relaxed in r²SCAN+rVV10", "program": "VASP 6.6.1; our DFT code", "as_run": ["QSGW with the vertex, by VASP on top of our DFT code's G₀W₀, on the structure that r²SCAN+rVV10 relaxed in our DFT code, without spin–orbit coupling or phonons. Starting from HSE06, the levels and orbitals are iterated in both G and the screening, first plainly and then with the attraction between electrons and holes in the screening."], "by_quantity": ["band gap, least direct gap: QSGW with the vertex"], "in_general": "Quasiparticle self-consistent GW, with a vertex that adds the attraction between electrons and holes to its screening, and so removes most of plain QSGW's excess. A like method missed measured gaps by 0.3 eV on average over 101 crystals (Großmann and colleagues, 2025). Spin–orbit coupling and phonons, which both narrow gaps, are left out. Our DFT code calculates the first step and VASP the further cycles. Our own scripts extrapolate the first step in plane waves and k-points, add the cycles' change, corrected for their coarse mesh, and interpolate onto denser bands.", "caveats": ["The vertex's step is from 8 k-points, with 31 filled bands and 40 empty ones. The numerical error is about ±0.11 eV, its largest part from the vertex's bands and cycles."]}, "notes": ["QSGW with the vertex, by VASP on top of our DFT code's G₀W₀, on the structure that r²SCAN+rVV10 relaxed in our DFT code, without spin–orbit coupling or phonons. Starting from HSE06, the levels and orbitals are iterated in both G and the screening, first plainly and then with the attraction between electrons and holes in the screening.", "The attraction between electrons and holes makes the electrons screen more strongly, and that is what narrows the gap.", "Spin–orbit coupling on Tl can narrow the gap by tenths of an eV or more where its p or d states form a band edge, above all a degenerate one."], "structure": {"cell": {"a": 9.901, "c": 7.114}, "sites": [["Tl", "9b", 0.1288, 0.8712, 0], ["As", "3a", 0, 0, 0.5906], ["Se", "9b", 0.1257, 0.8743, 0.4428]], "relaxed_in": "r²SCAN+rVV10", "starting_structure": "a calculated one from the Materials Project"}, "values": {"band_gap_by_QSGW_with_the_vertex_in_eV": 1.46, "least_direct_gap_by_QSGW_with_the_vertex_in_eV": 1.46}, "notes_on_the_results": {"notes": ["Band gap by QSGW with the vertex: 1.46 eV, direct, at the zone-boundary point k = (0, 1, 0.5). Here k is in the reciprocal axes of the conventional cell.", "Between the two edge states HSE06 gives a gap of 1.02 eV, one step of GW from it gives 1.43, QSGW gives 1.60 and QSGW with the vertex gives 1.46."], "on_the_method": {"uncertainty_of_the_calculation": {"band gap": "0.11 eV"}}}, "run_times": {"this_calculation": ["Our DFT code, G₀W₀@HSE06 quasiparticle energies with their ground state, 2 runs (7 atoms, 508 bands, 100 eV screening cutoff): 3.5 min (32 k-points) and 9.6 min (4×4×4 k-mesh) on 16 vCPUs (AMD EPYC).", "Our DFT code, G₀W₀@r²SCAN quasiparticle energies with their ground state, 3 runs (7 atoms, 4 k-points): from 36 s (508 bands, 100 eV screening cutoff) to 5.3 min (1,032 bands, 165 eV screening cutoff) on 4 vCPUs (Intel Xeon), summing to 7.5 min.", "Our DFT code, G₀W₀@r²SCAN quasiparticle energies with their ground state (7 atoms, 4 k-points, 1,980 bands, 260 eV screening cutoff): 5.4 min on 16 vCPUs (AMD EPYC).", "Our DFT code, r²SCAN+rVV10 single point with band energies (7 atoms, 5×5×5 k-mesh, bands at 13 k-points): 13 s on 4 vCPUs (Intel Xeon)."]}}